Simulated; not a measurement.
{"material": "amorphous Al₅₃Hf₄₇ oxide", "nominal_atomic_percent": {"Al": 19.38, "Hf": 17.18, "O": 63.44}, "how_its_cells_were_made": "The learned potential PET-MAD-S 1.6 cooled 6 melts of about 101 atoms (starting temperature 4200 to 4400 K) at 93 to 97 K/ps, with its pressure corrected to DFT's, to 45% of their starting temperature, and then to 300 K in a few ps. VASP, in r²SCAN+rVV10 without spin, then relaxed each glass's atoms and volume at 0 K. Springs kept the hot anions from pairing. So fast a quench leaves more disorder than a real glass has, and the composition may really crystallise or unmix.", "cell": "Number 5 of 6. One cell's values scatter about the glass's.", "atoms_in_the_cell": {"Al": 18, "Hf": 17, "O": 61}, "structure": {"method": "A learned potential's quench, last relaxed in r²SCAN+rVV10 by our DFT code.", "cubic_cell_side_angstrom": 10.259, "positions_angstrom": {"Al": [[5.25, 9.36, 4.69], [0.98, 0.99, 4.25], [5.02, 2.33, 6.76], [0.93, 10.06, 9.51], [2.36, 3.56, 2.76], [4.82, 3.1, 9.87], [4.99, 8.55, 1.85], [1.12, 6.21, 2.26], [9.08, 1.86, 9.11], [3.84, 0.28, 0.03], [0.49, 3.95, 4.64], [6.48, 1.15, 3.05], [3.51, 0.64, 3.07], [4.1, 10.11, 7.39], [8.95, 6.28, 0.15], [8.37, 9.38, 4.43], [1.24, 1.64, 1.15], [7.18, 10.0, 7.6]], "Hf": [[1.55, 4.31, 9.71], [1.5, 2.38, 7.18], [2.87, 7.79, 4.87], [2.49, 7.62, 9.65], [6.29, 7.35, 9.4], [4.31, 5.61, 1.16], [0.06, 9.25, 6.7], [5.43, 4.32, 4.43], [0.44, 8.97, 2.48], [7.62, 9.86, 0.76], [0.26, 6.17, 7.28], [7.44, 6.91, 6.07], [7.39, 4.21, 7.96], [3.97, 5.2, 7.34], [7.85, 6.91, 2.73], [8.4, 2.15, 5.51], [7.46, 3.47, 1.42]], "O": [[5.82, 4.19, 0.65], [8.47, 10.14, 6.4], [2.37, 10.12, 4.17], [1.71, 7.57, 3.2], [0.78, 0.52, 7.85], [0.17, 1.64, 5.72], [8.33, 5.26, 1.62], [2.72, 3.7, 8.11], [1.07, 3.4, 1.24], [4.54, 6.28, 9.22], [5.72, 0.64, 7.14], [3.67, 6.18, 5.63], [1.34, 8.92, 0.67], [5.37, 3.47, 8.21], [3.91, 4.64, 2.94], [8.62, 5.29, 6.76], [9.1, 3.51, 4.28], [1.23, 4.92, 3.37], [4.16, 3.67, 5.86], [8.65, 9.02, 2.54], [6.71, 5.86, 4.23], [7.55, 5.76, 9.3], [8.12, 7.87, 0.2], [7.78, 0.81, 4.18], [3.77, 7.56, 0.99], [4.45, 8.23, 3.6], [3.85, 9.95, 1.66], [0.88, 8.46, 8.58], [6.64, 8.29, 7.68], [6.25, 3.0, 3.13], [9.92, 6.99, 1.73], [6.04, 5.64, 6.94], [2.21, 6.12, 8.23], [4.98, 0.78, 4.08], [7.56, 1.46, 1.6], [3.59, 9.32, 8.9], [2.22, 0.98, 10.07], [0.54, 0.78, 2.53], [7.9, 0.35, 9.08], [8.76, 7.37, 4.47], [9.97, 0.84, 0.11], [5.04, 1.44, 10.01], [1.71, 2.69, 4.23], [5.85, 9.07, 0.08], [4.09, 9.02, 6.04], [9.12, 7.68, 7.13], [8.45, 2.48, 7.5], [6.79, 8.68, 5.03], [1.24, 7.64, 6.09], [10.21, 5.68, 9.3], [10.2, 9.61, 4.57], [6.31, 9.69, 2.41], [8.08, 3.2, 9.81], [6.54, 3.05, 5.85], [0.84, 4.42, 6.3], [0.4, 2.89, 8.81], [2.94, 2.0, 2.16], [3.45, 4.0, 0.21], [2.04, 5.94, 0.78], [3.36, 1.41, 7.01], [6.02, 6.88, 1.68]]}}, "density": {"method": "The volume that VASP's r²SCAN+rVV10 gave after the learned potential's quench.", "known_error": "It was 4% from the measured density (root mean square) in 45 oxide glasses and dense films.", "g_per_cm3": 6.91}, "thermal_conductivity": {"method": "Calculated by the harmonic theory of Allen and Feldman, in r²SCAN+rVV10 without spin, by our plane-wave PAW DFT code. That relaxed the cell's atoms again at its volume, to 0.003 eV/Å, and found its force constants by perturbation theory, at 500 eV and Γ. They were interpolated to 4×4×4 wavevectors, with the long-ranged forces of the Born charges. A mode's diffusivity sums its couplings to the others by the heat flux, and we gave that sum's delta function a Gaussian's standard deviation of 1.4 meV, which is four spacings of the lower half of the modes. The modes have Bose–Einstein statistics, and the structure is frozen at every temperature. Anharmonicity, the long free paths of sound waves, any electrons' heat and a film's interfaces are left out.", "known_error": "It usually reads low, and it failed its check on films. For about 55 bulk oxide glasses at room temperature, it gave a median 0.8 of the measured value, and 0.65 to 1.1 for eight in ten. About a quarter of those were measured as diffusivities, which we multiplied by our own heat capacities. For 19 oxide and nitride films the median was 0.8 too, but that range was 0.5 to 1.6, and it predicted the changes between one laboratory's films no better than assuming none. In–Zn and In–Ga–Zn oxides read 0.45 to 0.75, and no oxide of Hf or Zr could be checked. Other temperatures are nearly unchecked, and the cold values can be much lower still, as Si₃N₄'s was at 100 K.", "at_300_k_w_per_m_k": 0.891, "along_x_y_and_z_at_300_k_w_per_m_k": [0.845, 0.911, 0.918], "by_temperature_w_per_m_k": {"100 K": 0.375, "150 K": 0.552, "200 K": 0.697, "250 K": 0.808, "300 K": 0.891, "400 K": 1.0, "500 K": 1.06, "600 K": 1.1}}, "dielectric_response": {"method": "Perturbation theory in r²SCAN+rVV10 by our DFT code, on a shifted 2×2×2 mesh, with the ions' part from the harmonic modes at Γ. One soft mode can dominate that part in a cell.", "known_error": "These weren't themselves checked against measurements. In 356 oxide cells both constants were a median 2% above those of a method in VASP, whose static constant erred by about 25% against measured oxides. That one was 1.6 to 1.8 times too high for five of nine films with much La or Zr, and only 0.4 to 0.6 of the four highest measured constants, those of Nb₂O₅, SrTa₂O₆, LaLuO₃ and a bismuth borate.", "electronic_dielectric_constant": 3.75, "static_dielectric_constant": 14.5, "mean_born_charges_e": {"Al": 2.93, "Hf": 4.82, "O": -2.21}}, "run_times": ["r²SCAN+rVV10 relaxation, perturbation theory with a field and Allen–Feldman sums in our DFT code (96 atoms): 553 s on 16 vCPUs (AMD EPYC)."]}